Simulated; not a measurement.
{"guest": "I", "face": "NiSi₂(111)", "about": "I in place of Ni, from the face inwards. That bears on whether it gathers at the face of a growing film of NiSi2, or is buried in it. The face was cut from the crystal with a = 5.44 Å, with Si outermost.", "method": "Plane-wave PAW DFT in VASP 6.6.1, with its usual datasets at 450 eV. rev-vdW-DF2 made the structures, from the proposals of the learned potential PET-MAD. RPBE, BEEF-vdW and r²SCAN+rVV10 are single points on those, with all lengths scaled to each one's own lattice. The face is an ideal one, in a small cell with no other defect, and energies are electronic unless they say otherwise. The slab is Ni16Si32, 10.9 Å thick with its lowest 16 atoms held, in a cell of 0.51 nm² by 24.5 Å. Its k-mesh is 3×3 for structures and 5×5 for energies, which are extrapolated from a Gaussian smearing of 0.2 eV, and have a dipole correction. The slab's runs have no spin, and each state was tested for a magnet from one start in rev-vdW-DF2. Against rev-vdW-DF2's, lengths are +0.8% in RPBE, +0.3% in BEEF-vdW, -1.0% in r²SCAN+rVV10. The guest is counted from HI less ½ H2, in the gas, and the atom that it replaces from ferromagnetic solid Ni, which needn't be in equilibrium with this compound.", "search": "One Ni atom was replaced in each of 2 of its planes. At each site, PET-MAD relaxed 32 starts up to 1.5 Å off the site, and DFT the lowest one or two that stayed within 2.4 Å of it and left the other atoms on theirs. Any structure in which whole planes of the film had slid was set aside, even if lower, since these values are for the unfaulted film. The guest may be lower between the atoms, on top of the face, or where a neighbour has filled the site, none of which is sought here, and nor is any barrier.", "known_errors": ["Our check against measurements, mostly quoted ones, had only lone atoms in pure metals, with no halogen and only two on a lattice site. It added the interstitials' zero-point energies. For the deepest H's energy against the enthalpy of solution in the bulk, in 14 cases (H), rev-vdW-DF2 was off by a mean 0.11 eV (24% of their mean size), and by 21% in the changes between them, which met our mark. The first figure is 42% in RPBE, 52% in BEEF-vdW and 23% in r²SCAN+rVV10. For the face's state against the deepest, beside the enthalpy of segregation, in 15 cases (C, S, Si and H), rev-vdW-DF2 was off by a mean 0.29 eV (23% of their mean size), and by 56% in the changes between them, which missed our mark. The first figure is 25% in RPBE, 25% in BEEF-vdW and 30% in r²SCAN+rVV10. Those on a lattice site were off by 0.70 eV (50%) and 0.75 eV (79%), against measurements that we had marked beforehand as weak.", "In random samples, the differences between a case's states and tops moved by a mean 0.01 eV (1% of their mean size) and at most 0.10 eV, in 174 cases, with two more k-points each way in rev-vdW-DF2. Lone atoms' formation energies then moved by a mean 0.01 eV (1% of their mean size) and at most 0.14 eV, in 171 cases. The Bader charges' grid wasn't tested.", "Our DFT code, a second code with its own datasets, differed on the energies between states and tops by a mean 0.02 eV (1% of their mean size) and at most 0.14 eV, in 122 cases, and in r²SCAN+rVV10 by a mean 0.02 eV (1% of their mean size) and at most 0.15 eV, in 122 cases. It didn't repeat the formation energies.", "On lattice sites, a larger slab moved those differences in rev-vdW-DF2 by a mean 0.11 eV (13% of their mean size) and at most 0.53 eV, in 18 cases, and the formation energies by a mean 0.09 eV (5% of their mean size) and at most 0.59 eV, in 20 cases.", "Between the atoms, a larger slab moved those differences in rev-vdW-DF2 by a mean 0.08 eV (4% of their mean size) and at most 0.37 eV, in 9 cases, and the formation energies by a mean 0.05 eV (4% of their mean size) and at most 0.20 eV, in 9 cases.", "With three times the starts, on the same potential, 1 of 119 states and 1 of 15 tops were new or over 0.05 eV lower."], "sites": [{"site_under_the_outermost_atoms_Å": 0.7, "outcome": "No minimum was found with the guest on that site. DFT's starts ended 2 with the guest over 2.4 Å from the site."}, {"site_under_the_outermost_atoms_Å": 3.8, "the_guest_lies": "beside or over the vacancy, rather than in it", "formation_energy_eV": {"rev-vdW-DF2": 6.11, "RPBE": 6.57, "BEEF-vdW": 6.25, "r²SCAN+rVV10": 7.37, "range": "1.26 eV, 19% of their mean size", "signs": "agree"}, "in_rev-vdW-DF2": {"move_off_the_site_Å": 1.06, "height_over_the_clean_face's_outermost_atoms_Å": -2.75, "nearest_neighbours_Å": {"Si": [2.53, 2.95, 2.95, 2.95, 2.98, 2.98, 2.98]}, "bader_charge_e": -0.34, "largest_move_of_a_film_atom_Å": 1.22, "it_and_its_neighbours_Å": "I 0.00 0.00 -2.75; Si 0.00 0.00 -0.22; Si 1.98 1.14 -4.61; Si 0.00 -2.29 -4.61; Si -1.98 1.14 -4.61; Si 2.56 -1.48 -2.41; Si 0.00 2.96 -2.41; Si -2.57 -1.48 -2.42"}}], "doubts": ["Some of these results are doubtful; see the notes after them."], "notes_on_the_results": {"doubts": ["The state at 3.8 Å has one of the film's atoms 1.2 Å off its site, so its energy includes that rearrangement.", "The state at 3.8 Å isn't the lowest that was found. A structure with one of the film's atoms moved by over 1.5 Å lies 0.24 eV lower, in rev-vdW-DF2 on the structures' mesh, and such structures weren't sought for themselves."]}, "run_times": ["rev-vdW-DF2 single points on a crystal at several volumes in VASP, 2 runs (1 to 3 atoms): 356 to 471 s each on 16 vCPUs (AMD EPYC).", "RPBE single points on a crystal at several volumes in VASP, 2 runs (1 to 3 atoms): 41 to 51 s each on 16 vCPUs (AMD EPYC).", "BEEF-vdW single points on a crystal at several volumes in VASP, 2 runs (1 to 3 atoms): 380 to 430 s each on 16 vCPUs (AMD EPYC).", "r²SCAN+rVV10 single points on a crystal at several volumes in VASP, 2 runs (1 to 3 atoms): 106 to 172 s each on 16 vCPUs (AMD EPYC).", "a search with the learned potential PET-MAD, 3 runs (48 atoms): 31 to 92 s each on 16 vCPUs (AMD EPYC, Intel Xeon).", "rev-vdW-DF2 relaxation of a slab in VASP, with the learned potential PET-MAD choosing the steps, 7 runs (48 atoms): 324 to 1,357 s each on 16 vCPUs (AMD EPYC, Intel Xeon).", "rev-vdW-DF2 single point on a slab in VASP, with Bader's charges by critic2, 2 runs (48 atoms): 222 to 316 s each on 16 vCPUs (AMD EPYC).", "RPBE, BEEF-vdW and r²SCAN+rVV10 single points on a slab in VASP, 2 runs (48 atoms): 1,618 to 2,498 s each on 16 vCPUs (AMD EPYC).", "rev-vdW-DF2 test for spin in VASP, 2 runs (48 atoms): 600 to 646 s each on 16 vCPUs (AMD EPYC).", "rev-vdW-DF2 relaxation of a molecule, and its single points in four functionals, in VASP, 2 runs (2 atoms): 132 to 291 s each on 16 vCPUs (AMD EPYC, Intel Xeon)."]}